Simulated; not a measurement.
{"formula": "Na2LiRhH6", "space_group": "P-3m1", "property": "spin–orbit splittings at the band edges", "method": {"name": "r²SCAN with spin–orbit coupling", "program": "dft", "known_error": "In our tests on 11 semiconductors with no atom heavier than tellurium, r²SCAN's split-off energies were typically 5% under the measured ones (in Carrier and Wei, arXiv:cond-mat/0403409), while its gaps are usually too narrow, and its spin splittings have had only one test against measurement (Sakano et al., arXiv:1205.3005)."}, "notes": ["The bands, and so the gap, were made self-consistent with spin–orbit coupling, with no atom moved.", "The crystal has an inversion, which with time reversal keeps every level twofold, so no band's spins are split.", "The remaining notes are on the crystal's structure and ground state.", "The gap in r²SCAN is typically 20 to 30% too narrow, by our tests."], "structure": {"cell": {"a": 5.183, "c": 4.957}, "sites": [["Na", "2d", "1/3", "2/3", 0.354], ["Li", "1a", 0, 0, 0], ["Rh", "1b", 0, 0, 0.5], ["H", "6i", 0.1488, 0.8512, 0.6987]], "relaxed_in": "r²SCAN", "starting_structure": "a calculated one, made by putting other elements into a structure from the Materials Project or the Crystallography Open Database and relaxing it with the learned potential PET-OMat"}, "values": {"r²SCAN_gap_without_the_coupling_eV": 3.32, "r²SCAN_gap_with_the_coupling_eV": 3.27, "valence_top_at": "A", "conduction_bottom_at": "L", "valence_spin_splitting_meV": 0, "valence_spin_splitting_coefficient_α_eV_Å": 0, "conduction_spin_splitting_meV": 0, "conduction_spin_splitting_coefficient_α_eV_Å": 0}, "ground_state": {"method": "r²SCAN", "program": "dft", "energy_above_hull_meV_per_atom": 0, "magnetic_order": "none"}, "notes_on_the_results": {"notes": ["Without the coupling, neither edge is a threefold level that lies clear of the other bands, so no split-off energy is given."]}, "run_times": {"this_property": ["r²SCAN+SOC single point with band energies (10 atoms, 5×5×5 k-mesh, with a search for the band edges over many further k-points): 6 s on 16 vCPUs (AMD EPYC)."]}}